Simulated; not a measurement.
{"formula": "Fe2V4O13", "space_group": "P2_1/c", "property": "band gap and magnetic moments under pressure", "method": {"name": "r²SCAN+U (U = 2.5 eV on Fe and 1 eV on V), from cells of slightly less and more volume with the shape and atoms relaxed, at 0 K", "program": "dft", "known_error": "In our tests of r²SCAN on nine mostly stiff crystals without moments, the gap's dE/d ln V was on average 1.0 eV from the measured one and its dE/dP 7 meV per GPa, though a soft crystal's error per GPa can be many times that, and those tests say nothing of a magnet's slopes."}, "notes": ["The remaining notes are on the crystal's structure and ground state.", "In our tests on oxides, the gap in r²SCAN with a U missed measured ones by 0.5 eV on average, and was about as often too wide as too narrow.", "r²SCAN+U can choose the wrong magnetic order, or give one to a crystal that really has none."], "caution": "Some of these results are doubtful; see the notes after them.", "values": {"gap_slope_with_pressure_meV_per_GPa": 12.5, "gap_slope_with_log_volume_eV": -0.45, "least_direct_gap_slope_with_log_volume_eV": null, "log_moment_slope_with_log_volume": 0.01, "hydrostatic_bulk_modulus_GPa": 35.9}, "structure": {"cell": {"a": 8.359, "b": 9.421, "c": 14.614, "beta": 102.63}, "sites": [["Fe", "4e", 0.193, 0.0006, 0.0073], ["Fe", "4e", 0.3052, 0.0011, 0.4837], ["V", "4e", 0.0418, 0.7097, 0.0919], ["V", "4e", 0.1405, 0.7405, 0.8239], ["V", "4e", 0.2538, 0.2237, 0.6721], ["V", "4e", 0.4683, 0.2134, 0.9057], ["O", "4e", 0.0084, 0.6178, 0.5464], ["O", "4e", 0.0571, 0.1668, 0.6845], ["O", "4e", 0.1386, 0.6157, 0.0243], ["O", "4e", 0.1414, 0.1371, 0.4116], ["O", "4e", 0.1602, 0.6155, 0.3902], ["O", "4e", 0.1579, 0.7136, 0.2093], ["O", "4e", 0.2326, 0.1156, 0.125], ["O", "4e", 0.28, 0.6196, 0.8702], ["O", "4e", 0.319, 0.1128, 0.6006], ["O", "4e", 0.3469, 0.6399, 0.5763], ["O", "4e", 0.3496, 0.116, 0.9588], ["O", "4e", 0.3872, 0.2245, 0.7834], ["O", "4e", 0.493, 0.1151, 0.4527]], "relaxed_in": "r²SCAN+U (U = 2.5 eV on Fe and 1 eV on V)", "starting_structure": "a measured one from the Crystallography Open Database"}, "ground_state": {"method": "r²SCAN+U", "program": "dft", "energy_above_hull_meV_per_atom": 0, "band_gap_eV": 2.61, "magnetic_order": "antiferromagnetic"}, "notes_on_the_results": {"notes": ["With 2% less and more volume (steps of 0.02 in ln V), and the shape and atoms relaxed, in the same magnetic order, the pressure changes by +0.72 and −0.72 GPa, which is a bulk modulus of 35.9 GPa. Each 1% of volume changes a by 0.48%, b by 0.15% and c by 0.52%, and the angles too.", "The r²SCAN+U gap changes by +7 meV when squeezed and by −11 meV when stretched, so dE/d ln V is −0.45 eV and dE/dP is 12.5 meV per GPa.", "The least direct gap changes by −7 meV when squeezed and by −1 meV when stretched. Those make no single slope. The squeezed side alone gives a dE/d ln V of 0.36 eV and the stretched side −0.07, and neither counts as a result.", "The integral of the spin density's size, which is 0.51 μB per atom, changes by −0.03% when squeezed and by +0.03% when stretched, so d ln m/d ln V is 0.01.", "A slope of under 1 eV in the volume is within the method's error, so even its sign is unsure."]}, "run_times": {"this_property": ["r²SCAN+U relaxation in a fixed cell, 7 runs (76 atoms, 36 k-points, spin-polarised): from 5.2 min (4 steps) to 9.4 min (6 steps) on 16 vCPUs (AMD EPYC), summing to 49 min.", "r²SCAN+U single point with band energies, 3 runs (76 atoms, 36 k-points, spin-polarised): from 4.7 min (bands at 42 k-points) to 5.2 min (bands at 41 k-points) on 16 vCPUs (AMD EPYC), summing to 15 min.", "Together these used 17 vCPU-hours."]}}